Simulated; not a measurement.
{"formula": "Mn2Pd3Pt3", "space_group": "Pmmm", "property": "altermagnetism and spin splitting", "method": {"name": "r²SCAN", "program": "dft", "known_error": "Its classing of a given order agreed with a second analysis for all 137 antiferromagnets in our tests, so it is as sure as the calculated order and structure."}, "notes": ["The values leave out spin–orbit coupling.", "The remaining notes are on the crystal's structure and ground state.", "r²SCAN can give a metal moments that are too large, or that the real one lacks, and can choose the wrong order."], "structure": {"cell": {"a": 3.903, "b": 3.912, "c": 7.792}, "sites": [["Mn", "2q", 0, 0, 0.2487], ["Pd", "1b", 0.5, 0, 0], ["Pd", "1d", 0.5, 0, 0.5], ["Pd", "1e", 0, 0.5, 0], ["Pt", "1g", 0, 0.5, 0.5], ["Pt", "2t", 0.5, 0.5, 0.2501]], "relaxed_in": "r²SCAN", "starting_structure": "a calculated one from the Alexandria database"}, "values": {"is_altermagnet": false, "largest_spin_moment_within_a_sphere_μB": 4.11}, "ground_state": {"method": "r²SCAN", "program": "dft", "energy_above_hull_meV_per_atom": 0, "magnetic_order": "antiferromagnetic"}, "notes_on_the_results": {"notes": ["In the calculated order, spins are parallel out to 3.88 Å, and opposed in 1/5 of the Mn–Mn pairs at 3.91 Å and in none at 5.50 Å. The real crystal's pattern can be another.", "It isn't an altermagnet, since a translation takes one spin's atoms to the other's, which makes the two spins' bands the same at every k-point. None of the orders that were searched is one."]}}